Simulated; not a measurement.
{"formula": "Ca3IrIn3Sn2", "space_group": "P-62m", "property": "optical response and colour of a metal", "method": {"name": "r²SCAN", "program": "dft", "known_error": "In our tests on 21 metals, its reflectance near 633 nm missed the measured one by 4 percentage points in the median, but by 19 to 28 in copper, TiN and AuAl₂, and in an earlier test by 38 in VN."}, "notes": ["The spectrum is that of independent particles, without local fields or spin–orbit coupling. The free electrons' damping isn't calculated, but taken as 0.1 eV. The transitions between bands are smeared by 0.1 eV, and their lifetimes, which would smooth peaks and dips, are left out.", "A reflectance is a flat surface's at normal incidence, and the colour is that of its mirror reflection in daylight. They and ε are means over polarisations. The film is free-standing and has that mean ε, and the sunlight is AM1.5G. The sphere is far smaller than the wavelength, and a value for a range is a mean over photon energy. The dip is the lowest clear local minimum from 390 to 750 nm, and its place is only rough.", "The lowest plasmon is taken as the first energy at which ε₁ rises through zero with an ε₂ under 2, or under 5 if that zero is sharp. The strongest peak of energy loss can lie far higher. Over 8 eV ε₁ often grazes zero, so the plasmon can be many eV wide, and another zero could have counted. Its energy hasn't been tested against measurement."], "values": {"unscreened_plasma_energy_of_free_electrons_eV": 3.52, "least_unscreened_plasma_energy_over_polarisations_eV": 3.45, "polarisation_of_plasmon_and_onset": "none, as they are those of the mean ε", "lowest_plasmon_eV": 12.66, "interband_onset_eV": null, "reflectance_percent": {"450 nm": 45, "550 nm": 56, "633 nm": 55, "650 nm": 54}, "permittivity_at_633_nm": {"ε1": 1.2, "ε2": 22}, "dip_in_reflectance": {"wavelength_nm": 440, "reflectance_percent": 43}, "interband_ε2": {"0.5 eV": 12, "0.75 eV": 14, "1 eV": 18, "1.25 eV": 21, "1.5 eV": 28, "2 eV": 21, "3 eV": 13, "5 eV": 5.7}, "colour_CIELAB": {"L*": 79, "a*": -4, "b*": 9, "C*": 10}, "sunlight_absorbed_by_an_opaque_piece_percent": 47, "daylight_through_a_10_nm_film_percent": 23, "width_of_hyperbolic_range_eV": 0.0, "absorption_of_a_small_sphere_in_water_um2_per_um3": {"400 to 700 nm": 16, "700 to 1350 nm": 4.7}, "mean_interband_ε2_from_800_to_2500_nm": 18}, "structure": {"cell": {"a": 7.605, "c": 4.499}, "sites": [["Ca", "3f", 0.3979, 0, 0], ["Ir", "1a", 0, 0, 0], ["In", "3g", 0.7676, 0, 0.5], ["Sn", "2d", "1/3", "2/3", 0.5]], "relaxed_in": "r²SCAN", "starting_structure": "a calculated one from the Alexandria database"}, "ground_state": {"method": "r²SCAN", "program": "dft", "energy_above_hull_meV_per_atom": 30, "magnetic_order": "none"}, "notes_on_the_results": {"notes": ["The free electrons' plasma energy is 3.52 eV (3.6 across c and 3.5 along c). The mean ε₁ first rises through zero at 0.70 eV, but with an ε₂ of 16 that is too damped to count as a plasmon. The lowest zero that is sharp, or has little loss, is the plasmon at 12.66 eV.", "Up to 8 eV, the mean ε₂ of the transitions between bands has a local peak of 29 at 1.5 eV. It is already over 1 at 0.3 eV, the lowest energy that is looked at, so no onset is given. A clear window, in which it stays under 1 just above the plasmon, is looked for only where the plasmon lies under 5 eV.", "At 633 nm, by axis, ε is 5.1 + 20i across c and −6.6 + 27i along c. Depending on the polarisation, it reflects 50% across c and 63% along c, a contrast of 13 points.", "Between 0.5 and 5 eV, a small sphere of it in water absorbs with its most prominent peak at 2.64 eV, where its cross-section for each volume is 24 μm² per μm³ and ε is −0.68 + 5.4i for the polarisation that absorbs most. By 5 eV that cross-section has risen further, to 89. The sphere's plasmon needs ε₁ near −3.5 and a small ε₂.", "From 2.68 eV to 4.11 eV, ε₁ is negative for one polarisation and positive for another, and that is the widest of several such stretches. But to count as hyperbolic it has to be larger in size than ε₂ in both, and no such range is 0.05 eV wide. Within that stretch it comes nearest at 3.47 eV, where ε is −4.1 + 14i across c and 3.8 + 12i along c."]}, "run_times": {"this_property": ["r²SCAN single point with independent-particle optics (9 atoms, 360 k-points, 141 bands, k·p interpolation between the k-points): 2.1 min on 4 vCPUs (AMD EPYC)."]}}